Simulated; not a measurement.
{"formula": "MgGeO3", "space_group": "C2/c", "property": "point defect", "of": {"defect": "O vacancy", "site": ["O", "8f", 0.1172, 0.2566, 0.1182]}, "method": {"name": "HSE06 supercell at one k-point, with the atoms held where r²SCAN left them after a search in PBEsol, and corrected for its size", "program": "VASP 6.6.1, with our DFT code for the band gap and the permittivities, and pydefect 0.10.1 for the correction", "known_error": "Seven anion vacancies' levels were 0.5 eV from measured ones on average."}, "notes": ["Charges from +2 to 0 were calculated, in a supercell of 80 atoms whose images lie 10.0 Å apart. There, at one mean-value k-point, away from Γ, VASP relaxed nine defect structures with PBEsol, and then, with r²SCAN, the best at each charge that the defect held. A relaxation stops, often at its first step in the second functional, once it is predicted to gain under 4 meV more in the first or 8 meV in the second, and that gain is counted. One that runs out of steps may have up to 50 meV left. The size correction (after Kumagai and Oba) uses a static permittivity of 7.5 to 9.0 by axis. Of three sites it is on the one that is lowest at a charge of +2, by 0.49 and 0.96 eV in PBEsol. Its other charges were started only there, and on another site its levels may differ.", "Only the nearest neighbours are listed, so longer bonds may be left out.", "The remaining notes are on the crystal's structure and ground state.", "The gap in r²SCAN is typically 20 to 30% too narrow, by our tests."], "caution": "Some of these results are doubtful; see the notes after them.", "structure": {"cell": {"a": 9.604, "b": 8.931, "c": 5.163, "beta": 100.84}, "sites": [["Mg", "4e", 0, 0.0926, 0.25], ["Mg", "4e", 0, 0.7305, 0.25], ["Ge", "8f", 0.1997, 0.4052, 0.29], ["O", "8f", 0.116, 0.0904, 0.6309], ["O", "8f", 0.1172, 0.2566, 0.1182], ["O", "8f", 0.1389, 0.4302, 0.5981]], "relaxed_in": "r²SCAN", "starting_structure": "a measured one from the Crystallography Open Database"}, "values": {"host_band_gap_eV": 4.59, "stable_charges": [2, 0], "further_charges_may_be_stable": true, "transition_levels": [{"charges": "+2/0", "above_valence_band_eV": 1.8, "below_conduction_band_eV": 2.79}]}, "ground_state": {"method": "r²SCAN", "program": "our DFT code", "energy_above_hull_meV_per_atom": 0, "magnetic_order": "none"}, "notes_on_the_results": {"notes": ["VASP then ran HSE06 on three of the defect's structures and on the perfect cell, with the atoms held. Those are the states that were stable in r²SCAN or might become so, and the hybrid hasn't tested any other charge. The valence-band top is the perfect cell's highest level, moved by r²SCAN's step from its k-point to the true top, and the gap of 4.6 eV is HSE06's by our DFT code.", "As the Fermi level rises through the gap, the defect's charge goes from +2 to 0. (+2/0) lies 1.80 eV above the valence-band top and 2.79 eV below the conduction-band bottom. It takes more than one electron at once (negative U), and there the charge +1 lies 0.16 eV higher. No negative state was found to be stable in the gap.", "Counting from the valence-band top, the study from r²SCAN's energies, in the same gap, has (+2/0) at 1.71 eV.", "At a charge of +2, one Ge atom nearby moves 1.3 Å away from the site, and then has 4 O at 1.72 to 1.97 Å. At a charge of 0, its nearest Ge (at first 1.71 Å away) moves about 0.25 Å inwards, and its 2 nearest Mg (at first 2.03 Å away) move about 0.15 Å outwards.", "No run was made at a negative charge, since the search stops where PBEsol shows no level of the defect's own for more electrons, so such a state isn't ruled out.", "HSE06 often makes so wide a gap too narrow, by a few tenths of an eV or, in the widest, by over 2 eV, so levels may lie further from one edge or both than is given, and one just inside the true gap may be missed."]}, "run_times": {"this_property": ["Our DFT code, r²SCAN single point (20 atoms, 48 k-points): 9 s on 4 vCPUs (AMD EPYC).", "Our DFT code, HSE06 single point with band energies (20 atoms, 30 k-points, bands at 1 k-point): 48 s on 16 vCPUs (AMD EPYC).", "Our DFT code, r²SCAN single point with band energies (20 atoms, 90 k-points, bands at 4 k-points): 15 s on 4 vCPUs (AMD EPYC).", "Our DFT code, r²SCAN DFPT Γ-point phonons, permittivity and Born charges with their ground state (20 atoms, 48 k-points, further k-points of its own for the field's response): 42 s on 16 vCPUs (AMD EPYC).", "pydefect, finite-size charge corrections, 10 runs: 2 to 3 s each on 4 vCPUs, summing to 23 s.", "Its runs, timed or not, include those on the perfect crystal, and the semilocal search for the defect's structures."]}}